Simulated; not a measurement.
{"formula": "MnAuSe2", "space_group": "R-3m", "property": "Mössbauer parameters", "of": {"nucleus": "197Au"}, "method": {"name": "r²SCAN", "program": "dft", "known_error": "Those of linear gold(I) were 11 to 38% too small, and those of square-planar gold(III) up to 1.9 mm/s off, most of all where the measured one is near zero. These runs use the DFT code's usual PAW data, as the ground state did."}, "notes": ["The hyperfine field rests on the calculated magnetic order, leaves out its orbital and dipolar parts, which can be as large, and isn't given as a value. It has hardly been tested at this nucleus, and may be several times off.", "Spin–orbit coupling is left out, which can move the gradients at and beside Au. In our tests it moved some heavy elements' by next to nothing, and Bi's in Bi₂Se₃ by over half.", "The gradients are those of the magnetic state, whose order, uneven filling of the orbitals or slight distortion can give a site a gradient or an asymmetry that the structure's symmetry forbids.", "The remaining notes are on the crystal's structure and ground state.", "Without a U, r²SCAN can turn an insulating sulfide or selenide with moments into a metal, as r²SCAN did GaV₄S₈ in our tests, though most such metals had no gap in HSE06 either.", "r²SCAN can give a metal moments that are too large, or that the real one lacks, and can choose the wrong order."], "caution": "The crystal's structure or ground state is in some doubt; see the notes after the results.", "structure": {"cell": {"a": 3.77, "c": 22.693}, "sites": [["Mn", "3a", 0, 0, 0], ["Au", "3b", 0, 0, 0.5], ["Se", "6c", 0, 0, 0.3939]], "relaxed_in": "r²SCAN", "starting_structure": "a calculated one from the Open Quantum Materials Database"}, "values": {"sites": {"Au": {"isomer_shift_mm_per_s": null, "quadrupole_splitting_mm_per_s": -4.34, "Vzz_1e21_V_per_m2": -40.9, "asymmetry": 0, "Vzz_axis": "along c (towards a neighbouring Se)", "contact_hyperfine_field_T": null}}}, "ground_state": {"method": "r²SCAN", "program": "dft", "energy_above_hull_meV_per_atom": 54, "magnetic_order": "antiferromagnetic"}, "notes_on_the_results": {"notes": ["The parameters are for atoms at rest. Velocities are for the γ ray of 77.3 keV. The splitting has the sign of eQVzz, for the ground level's tabulated quadrupole moment Q of +547 mb (Stone, IAEA, INDC(NDS)-0833, 2021).", "At Au the isomer shift comes out as +1.92 mm/s.", "At Au the calculation gives a contact hyperfine field of zero.", "By Löwdin's projections in the DFT code, Au's d orbitals hold 9.71 electrons, and dxy + dx²−y² − (dxz + dyz)/2 − dz² is +0.23, with z along the axis of Vzz. These counts move charge from anions to cations, so they compare only between sites with like neighbours, and to about 0.03 electron. A positive imbalance makes Vzz more positive, but uneven p orbitals, which aren't counted, often outweigh it.", "The isomer shift is against a source in Pt, from the density at the nucleus by a straight line that is fitted to the measured shifts of 12 sites. It misses those by nearly a fifth of their range, so the shift isn't given as a value.", "The remaining notes are on the crystal's structure and ground state.", "The Mn ions lie on a symmetry axis and, by a rough count from the net moment, may have their d level partly filled, and no run started from a Jahn–Teller distortion that alternates from ion to ion. So r²SCAN could have missed a gap that needs such a distortion, or an order of the orbitals or charges."]}, "run_times": {"this_property": ["r²SCAN single point with electric field gradients (8 atoms, 2,450 k-points, spin-polarised): 1.8 min on 16 vCPUs (Intel Xeon).", "r²SCAN single point with electric field gradients on a coarser k-mesh as a check (8 atoms, 1,323 k-points, spin-polarised): 32 s on 16 vCPUs (Intel Xeon).", "r²SCAN single point (8 atoms, 1,568 k-points, spin-polarised): 42 s on 16 vCPUs (Intel Xeon).", "Together these used 49 vCPU-minutes."]}}